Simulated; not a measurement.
{"formula": "Cs4Rb2Zn2O5", "space_group": "C2/m", "property": "electric field gradients and quadrupole couplings", "method": {"name": "r²SCAN", "program": "dft", "known_error": "In our tests on 74 crystals, 83 quadrupole couplings of various elements lay typically 10% from the measured ones, and within 25% four times in five, though small ones can be far off."}, "notes": ["The gradients are for atoms at rest. Vzz is the tensor's principal value of largest size. A coupling is the size of eQVzz/h, for the isotope's tabulated quadrupole moment Q (Stone, IAEA, INDC(NDS)-0833, 2021). A site's number counts its element's sites in the structure's order.", "The remaining notes are on the crystal's structure and ground state.", "The gap of an oxide of Zn, Cd, In or tetravalent Sn in r²SCAN is often half the real one."], "caution": "Some of these results are doubtful; see the notes after them.", "structure": {"cell": {"a": 7.207, "b": 12.314, "c": 7.107, "beta": 92.86}, "sites": [["Cs", "4g", 0, 0.2367, 0], ["Cs", "4i", 0.3389, 0, 0.6867], ["Rb", "4h", 0, 0.2228, 0.5], ["Zn", "4i", 0.1954, 0, 0.1952], ["O", "2a", 0, 0, 0], ["O", "8j", 0.2089, 0.3675, 0.7124]], "relaxed_in": "r²SCAN", "starting_structure": "a calculated one from the Open Quantum Materials Database"}, "values": {"sites": {"Cs1": {"Vzz_1e21_V_per_m2": -6.28, "asymmetry": 0.5, "isotope": "133Cs", "quadrupole_coupling_size_MHz": 0.52, "highest_NQR_line_MHz": 0.109}, "Cs2": {"Vzz_1e21_V_per_m2": 8.34, "asymmetry": 0.66, "isotope": "133Cs", "quadrupole_coupling_size_MHz": 0.691, "highest_NQR_line_MHz": 0.141}, "Rb": {"Vzz_1e21_V_per_m2": -4.2, "asymmetry": 0.51, "isotope": "87Rb", "quadrupole_coupling_size_MHz": 13.6, "highest_NQR_line_MHz": 7.07}, "Zn": {"Vzz_1e21_V_per_m2": 19.9, "asymmetry": 0.22, "Vzz_axis": "at 90° to its shortest bond (to O)", "isotope": "67Zn", "quadrupole_coupling_size_MHz": 58.8, "highest_NQR_line_MHz": 17.5}, "O1": {"Vzz_1e21_V_per_m2": 8.39, "asymmetry": 0.85, "isotope": "17O", "quadrupole_coupling_size_MHz": 5.2, "highest_NQR_line_MHz": 1.41}, "O2": {"Vzz_1e21_V_per_m2": 5.14, "asymmetry": 0.49, "isotope": "17O", "quadrupole_coupling_size_MHz": 3.18, "highest_NQR_line_MHz": 0.914}}}, "ground_state": {"method": "r²SCAN", "program": "dft", "energy_above_hull_meV_per_atom": 6, "magnetic_order": "none"}, "notes_on_the_results": {"notes": ["Where the asymmetry is near 1, Vzz's sign and axis say little.", "The remaining notes are on the crystal's structure and ground state.", "The crystal's relaxation began in space group Cm with 13 atoms in the primitive cell, and ended within 0.03 Å of the higher symmetry of space group C2/m."]}, "run_times": {"this_property": ["r²SCAN single point with electric field gradients (13 atoms, 120 k-points): 58 s on 4 vCPUs (Intel Xeon)."]}}